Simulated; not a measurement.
{"formula": "CaPd5Sn3", "space_group": "Cmcm", "property": "optical response and colour of a metal", "method": {"name": "r²SCAN", "program": "dft", "known_error": "In our tests on 21 metals, its reflectance near 633 nm missed the measured one by 4 percentage points in the median, but by 19 to 28 in copper, TiN and AuAl₂, and in an earlier test by 38 in VN."}, "notes": ["The spectrum is that of independent particles, without local fields or spin–orbit coupling. The free electrons' damping isn't calculated, but taken as 0.1 eV. The transitions between bands are smeared by 0.1 eV, and their lifetimes, which would smooth peaks and dips, are left out.", "A reflectance is a flat surface's at normal incidence, and the colour is that of its mirror reflection in daylight. They and ε are means over polarisations. The film is free-standing and has that mean ε, and the sunlight is AM1.5G. The sphere is far smaller than the wavelength, and a value for a range is a mean over photon energy.", "The lowest plasmon is taken as the first energy at which ε₁ rises through zero with an ε₂ under 2, or under 5 if that zero is sharp."], "caution": "The crystal's structure or ground state is in some doubt; see the notes after the results.", "structure": {"cell": {"a": 4.004, "b": 13.998, "c": 13.388}, "sites": [["Ca", "4c", 0, 0.1126, 0.25], ["Pd", "4a", 0, 0, 0], ["Pd", "8f", 0, 0.1949, 0.5653], ["Pd", "8f", 0, 0.452, 0.1448], ["Sn", "4c", 0, 0.8721, 0.25], ["Sn", "8f", 0, 0.3785, 0.5465]], "relaxed_in": "r²SCAN", "starting_structure": "a guess, made by putting other elements into a known structure and scaling its cell"}, "values": {"unscreened_plasma_energy_of_free_electrons_eV": 3.37, "least_unscreened_plasma_energy_over_polarisations_eV": 3.0, "polarisation_of_plasmon_and_onset": "along a", "lowest_plasmon_eV": null, "interband_onset_eV": null, "reflectance_percent": {"450 nm": 53, "550 nm": 60, "633 nm": 63, "650 nm": 63}, "permittivity_at_633_nm": {"ε1": -8.2, "ε2": 17}, "interband_ε2": {"0.5 eV": 77, "0.75 eV": 51, "1 eV": 42, "1.25 eV": 30, "1.5 eV": 24, "2 eV": 16, "3 eV": 7.8, "5 eV": 4.9}, "plasmonic_quality_−ε1/ε2_at_633_nm": 0.49, "colour_CIELAB": {"L*": 82, "a*": 0, "b*": 7, "C*": 7}, "sunlight_absorbed_by_an_opaque_piece_percent": 37, "daylight_through_a_10_nm_film_percent": 31, "width_of_hyperbolic_range_eV": 0.0, "absorption_of_a_small_sphere_in_water_um2_per_um3": {"400 to 700 nm": 24, "700 to 1350 nm": 5.0}, "mean_interband_ε2_from_800_to_2500_nm": 42}, "ground_state": {"method": "r²SCAN", "program": "dft", "energy_above_hull_meV_per_atom": 84, "magnetic_order": "none"}, "notes_on_the_results": {"notes": ["The free electrons' plasma energy is 3.37 eV (3.8 along a, 3.0 along b and 3.3 along c). The plasmon is given for light polarised along a, where the crystal conducts best. That polarisation's ε₁ first rises through zero at 7.42 eV, but with an ε₂ of 2.7 that is too damped to count as a plasmon. With such a loss a zero counts only if its width is under a fifth of its energy, and this one's width is 4.51 eV. That polarisation has no plasmon up to 24 eV.", "For light polarised along a, the ε₂ of the transitions between bands is already over 1 at 0.3 eV, the lowest energy that is looked at, so no onset is given.", "At 633 nm, depending on the polarisation, it reflects 62% along a, 65% along b and 61% along c, a contrast of 5 points by the unrounded values.", "The absorption of a small sphere of it in water has no strong, clear peak between 0.5 and 5 eV, but rises to 82 μm² per μm³ by 5 eV. The sphere's plasmon needs ε₁ near −3.5 and a small ε₂.", "From 7.31 eV to 8 eV, the highest that is looked at, ε₁ is negative for one polarisation and positive for another, and that is the widest of several such stretches. But to count as hyperbolic it has to be larger in size than ε₂ in both, and no such range is 0.05 eV wide. Within that stretch it comes nearest at 7.48 eV, where ε is 0.06 + 2.7i along a, −0.24 + 3.1i along b and 0.22 + 3.3i along c.", "The remaining notes are on the crystal's structure and ground state.", "The crystal's relaxation moved far from the starting structure."]}, "run_times": {"this_property": ["r²SCAN single point with independent-particle optics (18 atoms, 192 k-points, 311 bands, k·p interpolation between the k-points): 3.7 min on 16 vCPUs (Intel Xeon)."]}}